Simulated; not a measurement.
{"material": "amorphous SiO₂/largely crystalline HfO₂ with an oxide layer of 75% Nb and 25% Zr", "family": "dipole layers between amorphous silica and largely crystalline hafnia", "design": {"dopant": "Nb", "codopant": "Zr", "share": 25}, "added_cations_1e14_per_cm2": {"Nb": 5.44, "Zr": 1.81}, "method": "Learned potentials made this structure. NEP89 quenched the two films, and PET-MAD relaxed them, and then, with every mass set to 25 u, melted the middle of the stack at 5000 K, held it at 3200 K for 4.5 ps, cooled it to 1400 K in 9 ps and then to 100 K, and relaxed it. r²SCAN at 500 eV (PAW, Γ point, dipole correction) then relaxed it for up to 12 steps, towards 0.12 eV/Å. Atoms tagged 0 stayed where the potentials put them, and those tagged 2 moved as one body. The undoped stacks' and crystalline oxides' values were calculated beforehand in the DFT code, with the same PAW files. A threshold shift is the vacuum step of a blank, which is the same stack with a layer of HfO₂, less this stack's.", "check_against_measurements": "This method missed its check: for six elements, differences between mean shifts were 0.32 V off, where 0.25 was allowed and predicting no change gives 0.44. That supports a large change's direction, and not its size. The other quantities are unchecked. No measured shift was compared for Nb. No measured shift was compared for Zr.", "limits": "There is no silicon channel, gate metal or fixed charge, and the layer was put at the interface by hand. The potentials have no explicit long-range electrostatics. PET-MAD's energies favour large dipoles more than r²SCAN's do, so it probably exaggerates differences between layers. The slab's free faces can set its gap. The melt's height is fixed by an assumed volume for each oxide, which the added thickness mostly repeats.", "note": "This is one small glass. Its step scatters from glass to glass by 0.6 to 1.2 V, depending on the layer, so only the mean of many is a prediction. A state's shares are as the DFT code divides it among the atoms, and another division would give other shares.", "zero_of_the_shifts": "The blank only adds HfO₂ to HfO₂, which should shift nothing, yet its vacuum step lies 0.26 ± 0.05 V from that of the stack with no layer, for an unknown cause. So the zero of these shifts is unsure by about that much, and those from the blank were mostly more negative than the measured ones. This layer's mean shift is negative from the blank and positive from the stack with no layer, so the calculation doesn't show which way it moves a threshold.", "threshold_shift_of_all_cells_V": {"mean": -0.156, "standard_error": 0.06, "cells": 126, "mean_from_the_stack_with_no_layer": 0.112}, "r2SCAN": {"vacuum_step_hafnia_less_silica_eV": -1.826, "slab_gap_eV": 3.154, "highest_filled_state_shares": {"O": 0.95, "Si": 0.0, "Hf": 0.03, "Nb": 0.02, "Zr": 0.01}, "lowest_empty_state_shares": {"O": 0.3, "Si": 0.0, "Hf": 0.02, "Nb": 0.67, "Zr": 0.0}, "threshold_shift_V": -0.015, "largest_force_left_eV_per_angstrom": 0.113, "dopants": {"Nb": {"effective_coordination_number": 4.89, "oxygen_bond_angstrom": 1.93, "share_of_its_oxygens_on_Si": 0.2, "share_of_its_oxygens_on_Hf": 0.44}, "Zr": {"effective_coordination_number": 5.2, "oxygen_bond_angstrom": 2.078, "share_of_its_oxygens_on_Si": 0.25, "share_of_its_oxygens_on_Hf": 0.42}}, "Si_O_Si_bridges": 44, "oxygens_on_one_Si": 8, "O_O_bonds": 0}, "structure_from_the_learned_potentials": {"cell_angstrom": [10.5, 10.5, 30.0], "elements": "O Si O Si O O Si Si O Si O Si O O O O Si O O O O Si Si O O O Si O O O O O Si O O O O Si O O O O Si O O Si Si Si O O O Si O O Si O O O O O O Si Si O O O O O Si Si Si Si O Hf O O Hf O O O Hf Hf O O O Hf O Hf O Hf O O Hf O O O O Hf O O O O O Hf Hf O O Hf Hf O O Hf Hf O Hf O O Hf O O O O O O O O Hf O Hf O Hf O O O O O O Hf O O O Hf Hf Hf Nb O O O Zr O O O O O Nb O O O O Nb O O Nb O Nb Zr O O O O Nb", "tags": "001110000111110001010111100110010101011101101011111100110110000000000011112222222112121111212222121111112121222222222121111222211122121211112111111111111111111111111111111", "positions_angstrom": [[10.264, 2.8, 5.541], [2.263, 7.018, 7.086], [4.255, 5.67, 12.595], [5.684, 9.819, 12.716], [4.244, 7.487, 10.752], [3.798, 2.827, 8.33], [10.419, 5.594, 7.581], [8.931, 3.667, 6.05], [3.517, 6.931, 6.082], [5.004, 7.044, 12.14], [5.854, 2.019, 9.879], [4.238, 2.445, 9.843], [7.765, 4.296, 11.68], [3.824, 0.841, 10.037], [2.628, 7.058, 8.666], [5.298, 7.05, 7.906], [6.586, 6.3, 8.498], [6.474, 1.324, 15.209], [7.691, 7.498, 8.564], [8.803, 6.504, 10.684], [1.378, 5.684, 6.902], [0.805, 0.413, 12.775], [4.905, 1.34, 14.701], [9.066, 2.555, 10.014], [0.698, 0.144, 11.189], [4.754, 1.205, 6.389], [3.985, 2.627, 6.726], [5.891, 10.01, 11.099], [1.494, 1.828, 13.073], [5.816, 10.239, 8.36], [1.142, 0.468, 6.171], [1.648, 9.809, 13.635], [9.658, 3.0, 8.611], [4.202, 2.794, 14.461], [2.437, 2.69, 6.178], [0.406, 3.548, 14.836], [10.167, 6.987, 8.357], [7.438, 5.765, 11.166], [3.754, 3.519, 10.95], [7.127, 10.039, 13.423], [7.506, 3.908, 5.264], [1.675, 8.337, 10.66], [5.43, 0.404, 9.836], [3.308, 9.922, 7.481], [10.146, 3.434, 12.233], [5.055, 7.336, 6.319], [0.663, 9.468, 10.075], [9.07, 7.504, 9.429], [6.402, 5.602, 9.922], [8.003, 1.726, 12.146], [9.627, 8.902, 9.996], [3.129, 4.755, 11.837], [1.452, 8.335, 6.577], [1.031, 9.946, 8.578], [2.725, 7.181, 10.243], [2.086, 4.287, 12.96], [5.306, 8.948, 6.095], [2.31, 5.739, 10.843], [7.775, 8.009, 16.782], [5.923, 6.235, 5.453], [10.247, 4.506, 8.763], [1.723, 9.815, 7.156], [6.281, 4.722, 6.025], [6.855, 5.044, 7.514], [4.933, 3.802, 6.097], [8.547, 2.899, 7.433], [9.44, 5.187, 6.36], [0.447, 2.175, 8.026], [0.943, 2.064, 6.456], [4.836, 10.209, 7.054], [0.849, 3.311, 13.309], [8.75, 3.032, 11.53], [5.79, 5.313, 19.043], [0.631, 9.234, 19.356], [0.579, 6.354, 24.673], [0.574, 8.796, 24.735], [9.329, 2.408, 24.312], [2.325, 6.404, 22.714], [4.075, 6.353, 24.671], [2.326, 1.156, 22.73], [2.325, 7.65, 24.303], [2.293, 6.581, 20.602], [9.463, 5.328, 19.274], [9.325, 9.128, 22.921], [7.411, 0.238, 17.916], [5.828, 2.408, 24.312], [4.039, 10.444, 21.133], [5.645, 1.11, 20.601], [3.865, 7.999, 17.402], [0.378, 3.815, 19.544], [5.823, 6.408, 22.714], [9.848, 0.351, 13.492], [0.578, 4.991, 23.196], [2.326, 3.874, 22.915], [7.577, 8.796, 24.736], [0.576, 3.553, 24.731], [0.694, 9.73, 16.945], [9.326, 7.652, 24.305], [7.554, 0.282, 20.95], [2.612, 5.444, 18.877], [0.534, 10.391, 21.074], [2.25, 2.901, 19.152], [4.082, 2.482, 20.835], [9.277, 6.748, 20.624], [4.076, 10.243, 23.212], [0.589, 2.394, 20.949], [9.329, 6.404, 22.718], [4.141, 3.925, 19.393], [7.577, 10.244, 23.215], [5.828, 3.879, 22.917], [7.578, 1.111, 24.689], [2.327, 2.406, 24.313], [0.576, 10.243, 23.213], [9.33, 3.874, 22.913], [7.58, 4.99, 23.194], [0.58, 1.109, 24.689], [4.074, 8.794, 24.733], [9.374, 1.226, 20.651], [4.077, 1.108, 24.688], [4.298, 0.98, 16.174], [10.352, 3.112, 17.562], [8.909, 2.952, 19.838], [7.592, 7.826, 20.542], [5.827, 9.132, 22.925], [7.58, 3.553, 24.727], [5.827, 1.16, 22.73], [5.826, 7.65, 24.303], [3.975, 7.808, 20.553], [6.044, 1.584, 17.363], [9.108, 5.68, 14.916], [4.076, 4.99, 23.196], [2.325, 9.129, 22.922], [0.566, 7.751, 20.859], [9.327, 1.155, 22.732], [2.391, 10.384, 19.144], [7.574, 6.356, 24.667], [9.954, 8.179, 14.968], [2.37, 1.355, 20.596], [0.784, 5.154, 21.05], [4.48, 3.168, 17.51], [4.076, 3.551, 24.729], [7.606, 4.263, 18.884], [7.581, 8.917, 18.534], [5.865, 6.673, 20.557], [1.048, 8.965, 15.222], [4.993, 0.264, 18.808], [7.515, 5.297, 21.015], [7.478, 3.042, 17.194], [3.103, 3.014, 16.083], [8.12, 2.998, 14.28], [10.074, 0.544, 18.835], [4.708, 0.45, 13.373], [2.258, 7.636, 15.429], [9.453, 8.207, 18.906], [9.173, 6.819, 16.335], [0.489, 6.594, 17.075], [6.598, 6.711, 12.16], [6.159, 2.671, 19.387], [9.256, 1.272, 15.81], [2.406, 6.617, 17.162], [4.969, 8.396, 13.04], [1.7, 1.573, 16.263], [0.077, 1.252, 17.05], [4.06, 5.272, 21.053], [3.945, 9.026, 18.978], [9.017, 3.781, 15.805], [2.072, 7.883, 18.909], [8.292, 5.342, 17.199], [5.772, 8.254, 19.041], [2.864, 5.07, 16.297], [8.145, 1.108, 13.926]]}, "structure_after_r2SCAN": {"cell_angstrom": [10.5, 10.5, 30.0], "elements": "O Si O Si O O Si Si O Si O Si O O O O Si O O O O Si Si O O O Si O O O O O Si O O O O Si O O O O Si O O Si Si Si O O O Si O O Si O O O O O O Si Si O O O O O Si Si Si Si O Hf O O Hf O O O Hf Hf O O O Hf O Hf O Hf O O Hf O O O O Hf O O O O O Hf Hf O O Hf Hf O O Hf Hf O Hf O O Hf O O O O O O O O Hf O Hf O Hf O O O O O O Hf O O O Hf Hf Hf Nb O O O Zr O O O O O Nb O O O O Nb O O Nb O Nb Zr O O O O Nb", "tags": "001110000111110001010111100110010101011101101011111100110110000000000011112222222112121111212222121111112121222222222121111222211122121211112111111111111111111111111111111", "positions_angstrom": [[10.264, 2.8, 5.541], [2.263, 7.018, 7.086], [4.2, 5.546, 12.604], [5.675, 9.651, 12.652], [4.233, 7.354, 10.76], [3.798, 2.827, 8.33], [10.419, 5.594, 7.581], [8.931, 3.667, 6.05], [3.517, 6.931, 6.082], [4.99, 6.888, 12.142], [5.822, 1.966, 9.932], [4.21, 2.39, 9.834], [7.809, 4.191, 11.656], [3.794, 0.785, 10.0], [2.628, 7.058, 8.666], [5.298, 7.05, 7.906], [6.586, 6.3, 8.498], [6.483, 1.057, 15.189], [7.691, 7.498, 8.564], [8.79, 6.459, 10.68], [1.378, 5.684, 6.902], [0.835, 0.244, 12.78], [4.924, 1.128, 14.661], [9.086, 2.494, 9.999], [0.723, 0.092, 11.183], [4.754, 1.205, 6.389], [3.985, 2.627, 6.726], [5.845, 9.878, 11.044], [1.528, 1.648, 13.15], [5.816, 10.239, 8.36], [1.142, 0.468, 6.171], [1.647, 9.57, 13.578], [9.658, 3.0, 8.611], [4.239, 2.594, 14.468], [2.437, 2.69, 6.178], [0.414, 3.314, 14.875], [10.167, 6.987, 8.357], [7.454, 5.664, 11.155], [3.691, 3.441, 10.942], [7.134, 9.846, 13.331], [7.506, 3.908, 5.264], [1.666, 8.28, 10.657], [5.401, 0.354, 9.836], [3.308, 9.922, 7.481], [10.139, 3.214, 12.277], [5.055, 7.336, 6.319], [0.67, 9.424, 10.062], [9.066, 7.477, 9.436], [6.416, 5.564, 9.909], [8.018, 1.554, 12.109], [9.63, 8.87, 10.009], [3.061, 4.662, 11.832], [1.452, 8.335, 6.577], [1.031, 9.946, 8.578], [2.705, 7.111, 10.247], [2.031, 4.151, 12.95], [5.306, 8.948, 6.095], [2.258, 5.676, 10.852], [7.733, 7.686, 16.743], [5.923, 6.235, 5.453], [10.247, 4.506, 8.763], [1.723, 9.815, 7.156], [6.281, 4.722, 6.025], [6.855, 5.044, 7.514], [4.933, 3.802, 6.097], [8.547, 2.899, 7.433], [9.44, 5.187, 6.36], [0.447, 2.175, 8.026], [0.943, 2.064, 6.456], [4.836, 10.209, 7.054], [0.85, 3.123, 13.338], [8.748, 2.888, 11.528], [5.761, 4.979, 19.032], [0.59, 8.891, 19.344], [0.538, 6.009, 24.656], [0.532, 8.45, 24.718], [9.287, 2.063, 24.295], [2.283, 6.058, 22.698], [4.033, 6.008, 24.655], [2.284, 0.81, 22.714], [2.283, 7.304, 24.287], [2.252, 6.237, 20.582], [9.427, 4.992, 19.277], [9.284, 8.783, 22.905], [7.371, -0.101, 17.896], [5.786, 2.062, 24.296], [4.004, 10.103, 21.113], [5.607, 0.761, 20.572], [3.817, 7.719, 17.359], [0.326, 3.466, 19.549], [5.781, 6.062, 22.697], [9.872, 0.144, 13.485], [0.537, 4.645, 23.18], [2.284, 3.528, 22.898], [7.535, 8.451, 24.72], [0.535, 3.207, 24.714], [0.629, 9.43, 16.872], [9.284, 7.306, 24.288], [7.514, -0.068, 20.939], [2.604, 5.123, 18.854], [0.488, 10.048, 21.059], [2.204, 2.572, 19.165], [4.047, 2.129, 20.812], [9.242, 6.418, 20.612], [4.035, 9.897, 23.196], [0.539, 2.045, 20.949], [9.287, 6.058, 22.701], [4.106, 3.589, 19.386], [7.536, 9.898, 23.198], [5.786, 3.533, 22.901], [7.536, 0.765, 24.673], [2.285, 2.06, 24.296], [0.534, 9.897, 23.197], [9.288, 3.528, 22.896], [7.538, 4.645, 23.177], [0.538, 0.763, 24.672], [4.033, 8.449, 24.716], [9.332, 0.88, 20.638], [4.036, 0.763, 24.671], [4.28, 0.711, 16.1], [10.31, 2.794, 17.576], [8.86, 2.605, 19.838], [7.544, 7.475, 20.525], [5.786, 8.787, 22.908], [7.538, 3.208, 24.711], [5.785, 0.814, 22.714], [5.784, 7.305, 24.287], [3.925, 7.472, 20.531], [6.016, 1.264, 17.342], [9.033, 5.35, 14.855], [4.034, 4.644, 23.179], [2.284, 8.783, 22.905], [0.538, 7.418, 20.844], [9.286, 0.809, 22.715], [2.351, 10.039, 19.132], [7.533, 6.01, 24.651], [9.94, 7.849, 14.899], [2.329, 1.018, 20.585], [0.745, 4.818, 21.034], [4.444, 2.848, 17.506], [4.034, 3.206, 24.712], [7.574, 3.932, 18.879], [7.534, 8.568, 18.499], [5.821, 6.335, 20.542], [1.008, 8.697, 15.142], [4.948, -0.069, 18.774], [7.471, 4.956, 21.003], [7.446, 2.723, 17.196], [3.08, 2.713, 16.059], [8.078, 2.762, 14.274], [10.054, 0.219, 18.819], [4.721, 0.295, 13.306], [2.217, 7.377, 15.42], [9.406, 7.884, 18.906], [9.123, 6.506, 16.243], [0.442, 6.26, 17.018], [6.579, 6.535, 12.19], [6.129, 2.334, 19.378], [9.23, 1.012, 15.774], [2.342, 6.312, 17.122], [4.968, 8.244, 13.036], [1.68, 1.273, 16.299], [0.041, 0.939, 17.039], [4.022, 4.933, 21.041], [3.902, 8.684, 18.956], [8.995, 3.472, 15.825], [2.023, 7.538, 18.876], [8.299, 5.028, 17.187], [5.728, 7.907, 19.02], [2.804, 4.76, 16.286], [8.15, 0.892, 13.883]]}, "run_times": ["melt and quench of 2 cells with the learned potential PET-MAD, 64 runs (171 atoms): 4,089 to 6,558 s each on 4 vCPUs (AMD EPYC).", "r²SCAN relaxation, 128 runs (171 atoms): 105 to 1,025 s each on 16 vCPUs (AMD EPYC, Intel Xeon).", "HSE06 single point, 4 runs (171 atoms): 503 to 756 s each on 16 vCPUs (AMD EPYC)."]}